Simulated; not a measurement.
{"formula": "CsPrS2", "space_group": "P6_3/mmc", "property": "band gap under pressure", "method": {"name": "r²SCAN+rVV10, from cells of slightly less and more volume with the shape and atoms relaxed, at 0 K", "program": "our DFT code", "known_error": "In our tests of r²SCAN on nine mostly stiff crystals without moments, the gap's dE/d ln V was on average 1.0 eV from the measured one and its dE/dP 7 meV per GPa, though a soft crystal's error per GPa can be many times that; none of those tests used our PAW files with 4f in the core."}, "notes": ["With 4f held in the core, the band edges are those of the other electrons, and the real crystal may have a 4f level between them.", "The remaining notes are on the crystal's structure and ground state.", "Pr is calculated as trivalent, with its 4f electrons held in the core, so their moment and levels are left out. Its PAW file is pslibrary's, regenerated with an added f projector that was set by agreement with VASP.", "The gap in r²SCAN+rVV10 is usually too narrow, but the 4f levels that are left out, above all Pr's and Tb's, can really lie inside a wide gap, and make the real one narrower still."], "values": {"gap_slope_with_pressure_meV_per_GPa": -34.8, "gap_slope_with_log_volume_eV": 1.5, "least_direct_gap_slope_with_log_volume_eV": 2.19, "hydrostatic_bulk_modulus_GPa": 43.0}, "structure": {"cell": {"a": 4.24, "c": 16.103}, "sites": [["Cs", "2c", "1/3", "2/3", 0.25], ["Pr", "2a", 0, 0, 0], ["S", "4f", "1/3", "2/3", 0.5953]], "relaxed_in": "r²SCAN+rVV10", "starting_structure": "a calculated one from the Materials Project"}, "ground_state": {"method": "r²SCAN+rVV10", "program": "our DFT code", "energy_above_hull_meV_per_atom": 0, "band_gap_eV": 2.49, "magnetic_order_without_4f_moments": "none"}, "notes_on_the_results": {"notes": ["With 2% less and more volume (steps of 0.02 in ln V), and the shape and atoms relaxed, the pressure changes by +0.90 and −0.82 GPa, which is a bulk modulus of 43.0 GPa. Each 1% of volume changes a by 0.33% and c by 0.34%.", "The r²SCAN+rVV10 gap changes by −31 meV when squeezed and by +29 meV when stretched, so dE/d ln V is 1.50 eV and dE/dP is −34.8 meV per GPa.", "The least direct gap changes by −45 meV when squeezed and by +42 meV when stretched, so its dE/d ln V is 2.19 eV and its dE/dP is −50.9 meV per GPa."]}, "run_times": {"this_property": ["Our DFT code, r²SCAN+rVV10 relaxation in a fixed cell, 5 runs (8 atoms, 243 k-points): from 5 s (1 step) to 12 s (3 steps) on 16 vCPUs (AMD EPYC), summing to 39 s.", "Our DFT code, r²SCAN+rVV10 single point with band energies, 3 runs (8 atoms, bands at 27 k-points): from 10 s (72 k-points) to 10 s (54 k-points) on 4 vCPUs (AMD EPYC), summing to 30 s.", "Together these used 12 vCPU-minutes."]}}